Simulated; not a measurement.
{"formula": "LaFeO3", "space_group": "Pnma", "property": "relaxed structure and ground state", "method": {"name": "r²SCAN+D4", "program": "dft", "in_general": "The crystal is relaxed with density functional theory in a plane-wave PAW code, using r²SCAN+D4, with spin. That is r²SCAN, a meta-GGA functional, with the D4 correction for dispersion forces. DFT starts from a learned potential's guess (PET-MAD or PET-OMat) where that lies near the starting structure, and from the starting structure too where the guess goes far. A few collinear magnetic orders are tried wherever a moment survives, and the relaxation keeps the starting symmetry unless such an order lowers it. All this is at 0 K, for perfectly ordered crystals, without zero-point energy, spin–orbit coupling or a Hubbard U. D4 adds an attraction between pairs of atoms, whose strength goes by their elements, their numbers of neighbours and their estimated charges, and a term for triples. For many elements the pairs' strength can change abruptly with the number of neighbours, which put steps of up to 40 meV per atom in the energies of their measured crystals as we scaled the cells. Such steps turned up with Be, Na, Mg, K, Ca, Cr, Mn, Fe, Co, Ni, Rb, Sr, Tc, Ru, Pd, In, Sn, Cs, Ba, Eu, Re, Os, Tl and Pb, though seldom with some of them. Smaller ones, of up to about 7 meV per atom, also turned up with some of the other elements, most often Mo and W."}, "notes": ["The dispersion term of r²SCAN+D4 can change abruptly with an atom's number of neighbours. As we scaled measured crystals' cells, this put steps of up to 39 meV per atom in the energies of some with Fe. We didn't check this crystal or its elements' references for such a step. One could make its cell and energy wrong."], "values": {"volume_Å3_per_atom": 12.06, "density_g_per_cm3": 6.68, "formation_energy_eV_per_atom": -2.841, "band_gap_eV": 1.71, "least_direct_gap_eV": 1.71, "magnetic_order": "antiferromagnetic", "net_spin_moment_μB_per_formula_unit": 0.0, "largest_atomic_spin_moment_μB": 3.79}, "structure": {"cell": {"a": 5.563, "b": 7.833, "c": 5.535}, "sites": [["La", "4c", 0.0327, 0.25, 0.4932], ["Fe", "4a", 0, 0, 0], ["O", "4c", 0.4846, 0.25, 0.5754], ["O", "8d", 0.2155, 0.5402, 0.7164]], "relaxed_in": "r²SCAN+D4", "starting_structure": "a measured one from the Crystallography Open Database", "before_relaxation": {"space_group": "Pnma", "cell": {"a": 5.565, "b": 7.852, "c": 5.555}, "sites": [["La", "4c", 0.0289, 0.25, 0.4933], ["Fe", "4a", 0, 0, 0], ["O", "4c", 0.486, 0.25, 0.5741], ["O", "8d", 0.2173, 0.5394, 0.7182]]}}, "measured": ["Measured at 275 K: a = 5.565 Å, b = 7.852 Å and c = 5.555 Å (Dixon et al., Journal of Solid State Chemistry, 2015; COD 1561805). The relaxed volume is 0.6% smaller. In the measured cell, the relaxed fractional coordinates put every atom within 0.03 Å of its measured place."], "notes_on_the_results": {"notes": ["Relaxed LaFeO₃: space group Pnma, 20 atoms in the primitive cell, 12.06 Å³ per atom, 6.68 g/cm³", "Neighbours: La has 10 O at 2.40 to 3.16 Å [2 more O at 3.30 Å]. Fe has 6 O (4 at 2.00 and 2 at 2.01 Å) [FeO₆ octahedron]. O1 has 2 Fe at 2.00 Å (155° apart) and 4 La (2 at 2.40 to 2.56 and 2 at 3.08 to 3.16 Å). O2 has 2 Fe at 2.00 and 2.01 Å (156° apart) and 3 La (1 at 2.44, 1 at 2.65 and 1 at 2.78 Å). The shortest La–Fe distance is 3.26 Å, La–La 3.87 Å and Fe–Fe 3.92 Å.", "Formation energy: −2.841 eV per atom, from double hcp La (space group P6_3/mmc), ferromagnetic bcc Fe (space group Im-3m) and O₂ molecules.", "Magnetism: antiferromagnetic, with no net moment. Spins are opposed in all of the Fe–Fe pairs at 3.92 Å and in none at 5.54 Å. The spins form alternating (110) layers, 2.3 Å apart. The pairs that O bridges at over 140° are Fe–O–Fe at 3.92 Å (155 to 156°), all opposed. The moments within atomic spheres, whose radii are about 0.4 of each atom's shortest bond and so grow with it, are Fe ±3.79 μB.", "This is the lowest state found from 18 collinear starts. On the structure relaxed from parallel spins, rougher runs with fewer k-points give the states these energies in meV per Fe, by the share of Fe–Fe pairs that are opposed: this order (all at 3.94 Å, none at 5.57 Å and none at 5.60 Å), −306; 5/6 at 3.94 Å, 2/5 at 5.57 Å and none at 5.60 Å, −264; 2/3 at 3.94 Å, 2/5 at 5.57 Å and all at 5.60 Å, −219; 2/3 at 3.94 Å, 4/5 at 5.57 Å and none at 5.60 Å, −219; parallel, 0. With each relaxed and with the full k-points, this state lies 316 meV per Fe below parallel spins. The list leaves out further states, from −218 up. In the list, the state at 0 is a metal.", "Band gap (r²SCAN+D4): 1.71 eV, direct, at the zone-boundary point k = (0, 0.5, 0.5). The conduction bands are as low at Γ, to within 0.01 eV. Here k is in the reciprocal axes of the conventional cell."]}, "run_times": {"this_calculation": ["r²SCAN+D4 single point, 4 runs (20 atoms): from 8 s (72 k-points, light settings) to 33 s (90 k-points, spin-polarised, light settings) on 4 vCPUs, summing to 67 s.", "r²SCAN+D4 single point, 21 runs (spin-polarised): from 7 s (20 atoms, 72 k-points, light settings) to 38 s (20 atoms, 150 k-points) on 16 vCPUs, summing to 5.5 min.", "r²SCAN+D4 relaxation, 2 runs (20 atoms, spin-polarised): 17 s (150 k-points, 4 steps) and 33 s (36 k-points, 5 steps) on 16 vCPUs.", "r²SCAN+D4 single point with band energies, 4 runs (20 atoms, 150 k-points, spin-polarised): from 13 s (bands at 10 k-points) to 76 s (bands at 92 k-points) on 16 vCPUs, summing to 2.3 min.", "Together these used 2.4 vCPU-hours."]}}